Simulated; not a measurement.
{"formula": "Ag2SbTeS4", "space_group": "C2/c", "property": "plasma frequency and Fermi velocity", "method": {"name": "r²SCAN", "program": "The DFT code and BoltzTraP2 26.3.1", "known_error": "In our tests on 28 metals, its plasma frequencies missed the measured ones by 13% in the median and were mostly too high, most of all in the magnets Fe and FeSn, at 1.7 and 2.6 times the measured."}, "notes": ["BoltzTraP2 interpolated the bands from 168 irreducible k-points. The sums over the Fermi surface are at 300 K, without spin–orbit coupling. The plasma frequency is Drude's, unscreened. All electrons are taken to have one mean free path λ, which isn't calculated. Correlations that make electrons heavier are left out."], "values": {"plasma_frequency_eV": 2.44, "rms_fermi_velocity_1e5_m_per_s": 3.6, "resistivity_times_mean_free_path_1e-16_ohm_m2": 32.2, "lowest_plasma_frequency_eV": 2.0, "highest_plasma_frequency_eV": 2.83, "resistivity_times_mean_free_path_along_best_axis_1e-16_ohm_m2": 24.6, "resistivity_times_mean_free_path_along_worst_axis_1e-16_ohm_m2": 42.9}, "structure": {"cell": {"a": 11.023, "b": 10.783, "c": 7.893, "beta": 131.93}, "sites": [["Ag", "4a", 0, 0, 0], ["Ag", "4c", 0.25, 0.25, 0], ["Sb", "4b", 0, 0.5, 0], ["Te", "4d", 0.25, 0.25, 0.5], ["S", "8f", 0.0444, 0.2456, 0.5684], ["S", "8f", 0.2384, 0.4969, 0.4721]], "relaxed_in": "r²SCAN", "starting_structure": "a calculated one from the Alexandria database"}, "ground_state": {"method": "r²SCAN", "program": "dft", "energy_above_hull_meV_per_atom": 116, "magnetic_order": "none"}, "notes_on_the_results": {"notes": ["The plasma frequency is 2.83 eV along b, 2.41 at 4° from the normal to the ab plane and 2.00 at 4° from a, with a root mean square of 2.44. On their own k-mesh, these sums have 0.38 states per eV and atom at the Fermi level.", "The resistivity times λ is 24.6 × 10⁻¹⁶ Ω m² along b, 34.4 at 8° from the normal to the ab plane and 42.9 at 8° from a, with a harmonic mean of 32.2."]}, "run_times": {"this_property": ["r²SCAN single point with band energies, 3 runs (16 atoms, 5×5×5 k-mesh): from 15 s (bands at 68 k-points) to 29 s (bands at 320 k-points) on 16 vCPUs (AMD EPYC), summing to 64 s.", "BoltzTraP2, band interpolation and Boltzmann transport, 2 runs (16 atoms, 5 bands): 2 s (68 irreducible k-points) and 3 s (168 irreducible k-points) on 4 vCPUs (AMD EPYC).", "Together these used 17 vCPU-minutes."]}}